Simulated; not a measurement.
{"formula": "TeSe2", "space_group": "C2", "property": "band gap", "method": {"name": "HSE06, without phonons or spin–orbit coupling, but for the values that name the coupling", "program": "dft", "known_error": "In our tests on 150 semiconductors to which it gave 1 to 4 eV, HSE06 missed the measured gap by 0.3 eV on average, and was up to about 1 eV too narrow in ionic ones."}, "notes": ["HSE06's band edges were sought on its k-mesh, at points where the ground state's bands lie at or near their edges, and where its own levels pointed to a narrower gap. So a place that symmetry doesn't fix is usually taken from those bands, and is only rough.", "The change that spin–orbit coupling makes to the gap is from HSE06 made self-consistent with it.", "In our tests on 16 gaps under 4 eV, HSE06 with the coupling was 0.2 eV narrower than measured on average, and it can be 1 eV narrower in an ionic crystal.", "Coordinates of k are in the reciprocal axes of the conventional cell."], "structure": {"cell": {"a": 7.596, "b": 4.258, "c": 5.346, "beta": 91.08}, "sites": [["Te", "2a", 0, 0, 0], ["Se", "4c", 0.1157, 0.6172, 0.6599]], "relaxed_in": "r²SCAN+rVV10", "starting_structure": "a calculated one from the Alexandria database"}, "values": {"band_gap_eV": 1.17, "gap_type": "indirect", "valence_top_at": "near k = (0.83, 0.36, 0.45)", "conduction_bottom_at": "near k = (0.99, 0.33, −0.5)", "least_direct_gap_eV": 1.25, "least_direct_gap_at": "near k = (1, 0.31, −0.5)", "band_gap_with_spin_orbit_eV": 1.05, "least_direct_gap_with_spin_orbit_eV": 1.1}, "ground_state": {"method": "r²SCAN+rVV10", "program": "dft", "energy_above_hull_meV_per_atom": 0, "band_gap_eV": 0.76, "band_gap_with_spin_orbit_eV": 0.66, "magnetic_order": "none"}, "notes_on_the_results": {"notes": ["At their nearest, the two edges' k-points lie 0.15 Å⁻¹ apart.", "The remaining notes are on the crystal's structure and ground state.", "The crystal's relaxation began in space group P1 with 3 atoms in the primitive cell, and ended within 0.03 Å of the higher symmetry of space group C2."]}, "run_times": {"this_property": ["HSE06 single point with band energies (3 atoms, 180 k-points, bands at 10 k-points): 15 s on 16 vCPUs (AMD EPYC).", "HSE06 single point with band energies (3 atoms, 48 k-points, bands at 4 k-points): 12 s on 16 vCPUs (Intel Xeon).", "HSE06+SOC single point with band energies (3 atoms, 48 k-points, bands at 4 k-points): 70 s on 16 vCPUs (Intel Xeon).", "Together these used 26 vCPU-minutes."]}}